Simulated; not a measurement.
{"title": "Electromigration: the electrons' wind on Si as it jumps into a vacancy of YSi", "method": "Plane-wave PAW DFT, at 570 eV with a Fermi–Dirac smearing of 0.1 eV and no spin–orbit coupling, in a cell of 128 sites at the cold lattice. r²SCAN relaxed this named jump's ends, from shaken starts, and its path, by a nudged elastic band of five images that also tried three routes to the side, and searched its start and top for lower electronic states. Other routes through the crystal weren't searched here. On a spline through that band, and with no further relaxation, 19 images gave self-consistent Hamiltonians on 3×3×3 k-points, which the program projected on s, p and d orbitals on 2×2×2. The highest energy is that of a parabola through the top three. The wind is from our own script, and not from that program. It sets each Hamiltonian into the infinite crystal, solves for the scattered waves at the Fermi level (broadened by 0.06 eV) to all orders, fills them as a current would with one relaxation time for all, in both spins, and sums their work on the atom and its yielding neighbours. Between images it interpolates the Hamiltonians by a cubic, and takes more points of that wherever the force peaks. PBEsol and RPBE take the same path, scaled to each one's own volume of the crystal, and start from the same spin state. This is a jump in the bulk, whereas atoms in a thin line mostly move along its boundaries and faces.", "our tests": "From cells of 64 sites to ones of 108 or 125, r²SCAN's K changed by 1 to 11% for the own atoms of Al, Cu and Mo, by 9 µΩ·cm (over half of a value near zero) for Rh's, and by 40% for Ni in NiAl. From about 100 sites to twice as many, it changed by 7% for that jump and by 4% for one of Al in CuAl2. Twice as many images changed it by 2% or less for Mn in Cu and Nb in Al3Nb, by 3 and 12 µΩ·cm (17% and nearly all, of values near zero) for Ir in IrAl and Rh in RhSi, and by 6 to 48% for Co in Cu, Rh, Ir, W and Co2Si, whose electronic state seems to switch on the way. A band of 11 images changed it by at most 5% in five crooked jumps, and twice the broadening raised Mo's by 11%. On unrelaxed jumps in PBEsol, a rough second route through the program's own linear response gave the force at the top within about 15% in Cu and Al and 35% in Mo. The single relaxation time is untested, and matters most where electrons and holes nearly cancel.", "lab check": "This method missed its lab check. Against 14 firmly measured effective charges times resistivities, nearly all in noble or simple metals, the main method had the wrong sign in 1 (sodium, whose cold cell distorted), and erred by a factor of 1.7 on average, with a wrong sign counted as tenfold. Against 14 less certain ones it had the wrong sign in 4, and the factor was 3.3. In transition metals its sign was wrong in 3 of 4. Most measurements include the direct force, and laboratories differ severalfold. We found none for Ru, Mo, Rh, Ir, W or a compound.", "host": {"formula": "YSi", "structure": "CrB type", "space group": "Cmcm (63)", "a, b and c in r²SCAN, Å": [4.283, 10.565, 3.842]}, "jump": {"sites": "from the Si site to another", "length, Å": 4.28, "in units of a, b and c": [-1.0, 0.0, 0.0], "its path, in r²SCAN": "With its copies this jump leads only along chains. The path bends 1.7 Å off the straight line."}, "result": {"about": "K is the current's work over the whole jump, divided by the jump's length, the charge e and the current density. It's negative where the atom is pushed along the electrons' flow, towards the anode, and K over the metal's resistivity is the wind's part of this jump's effective charge Z*. The field's direct force isn't in it. An element's measured Z* combines all the jumps that carry it through the crystal, and a solute's also has the flow of vacancies around it.", "the wind's coefficient K, in µΩ·cm, for a current along the jump": {"r²SCAN": -23, "PBEsol": 6, "RPBE": -20}, "K with the Fermi level 0.05 eV lower and higher, in r²SCAN": [-26, -19], "direction": "The direction is uncertain, as a value lies within 20 µΩ·cm of zero or changes sign with the Fermi level. K's real sign may be the opposite, since this method often had the wrong sign against the few, uncertain measurements in transition metals. This record's doubts may reach the sign too.", "the size of its mean force at 10 MA/cm², in r²SCAN, eV/µm": 0.023, "the highest energy over the start, with no current, eV": {"r²SCAN": 4.26, "PBEsol": 4.28, "RPBE": 3.92}, "rates": {"about": "The common logarithm of (kT/h) exp(−E/kT), per second, for this jump once the vacancy is there, with the highest energy as E. The prefactor is assumed, so it may be a power of ten or two off. In our tests, larger cells changed such barriers by up to 7%, or by up to about 2.5 powers of ten at 105 °C.", "105 °C": {"r²SCAN": -43.9, "PBEsol": -44.1, "RPBE": -39.3}, "400 °C": {"r²SCAN": -18.7, "PBEsol": -18.9, "RPBE": -16.2}}}, "along the path, in r²SCAN": {"the atom's progress along the jump at each image, Å": [0.06, 0.22, 0.39, 0.6, 0.85, 1.11, 1.37, 1.62, 1.87, 2.13, 2.39, 2.66, 2.92, 3.17, 3.4, 3.63, 3.83, 4.03, 4.22], "energy at each image, eV": [0.0, 0.18, 0.7, 1.48, 2.4, 3.28, 3.94, 4.23, 4.21, 4.13, 4.17, 4.26, 4.09, 3.44, 2.53, 1.63, 0.82, 0.23, 0.0], "K in each stretch between images, µΩ·cm": [141, 200, 212, 201, 124, -34, -175, -316, -405, -352, -263, -99, -33, 52, 154, 199, 201, 123], "its nearest atoms in r²SCAN, Å": {"at the start": ["1 Si at 2.49", "1 Si at 2.50", "2 Y at 2.96", "3 Y at 2.99"], "at the top": ["2 Y at 2.55", "1 Y at 2.57", "2 Si at 2.91", "1 Y at 2.94"]}, "the whole defect's resistivity, µΩ·cm per at.%": {"by our script, with Ziman's formula, along the jump": {"at the start": 154.0, "at the middle image": 289.0}, "at the start, as a mean over directions": {"by that formula": 76.6, "by the program's own solver, in r²SCAN": 63.5}}}, "doubts": ["Some of these results are doubtful; see the notes after them."], "series": ["The electrons' wind on the host atoms in conductors for wiring"], "structures, in r²SCAN": {"crystal": {"primitive vectors, Å": [[0.0, 0.0, -3.8424], [-4.2829, 0.0, 0.0], [-2.1414, 5.2823, 0.0]], "atoms, Å": ["Y -2.1414 3.7982 -2.8818", "Y -4.2829 1.4841 -0.9606", "Si -2.1414 0.797 -2.8818", "Si -4.2829 4.4853 -0.9606"], "supercell, in primitive vectors": [[4, 0, 0], [-2, -1, -2], [-2, 3, -2]]}, "the jump's two sites, Å": [[-2.1414, 0.797, -2.8818], [-6.4243, 0.797, -2.8818]], "the atom and its nearest at the start, from its first site": ["Si -0.064 0.001 -0.001", "Si -0.019 -1.593 1.919", "Si -0.019 -1.593 -1.92", "Y -2.181 0.685 1.954", "Y -2.181 0.686 -1.955", "Y 2.127 0.683 1.912", "Y 2.128 0.683 -1.912", "Y -0.016 2.992 -0.001", "Y -2.199 -2.26 -0.001", "Y 2.134 -2.281 0", "Si -0.012 0.004 -3.837", "Si -0.013 0.004 3.838", "Si 4.28 -0.004 0", "Si -2.147 3.694 1.924", "Si -2.148 3.695 -1.924", "Si 2.136 3.683 1.919", "Si 2.136 3.684 -1.919", "Y -0.006 2.999 -3.838", "Y -0.007 2.998 3.838", "Si -4.285 -1.575 1.967", "Si -4.285 -1.576 -1.969"], "the atom and its nearest at the top, from its first site": ["Si -1.687 1.531 0", "Y -2.206 0.604 2.316", "Y -2.206 0.604 -2.316", "Y 0.176 3.297 0", "Si -2.11 3.649 1.95", "Si -2.11 3.649 -1.95", "Y -4.245 2.975 0", "Y -2.16 -2.05 0", "Si -2.13 5.259 0", "Si -0.004 -1.556 1.978", "Si -0.004 -1.556 -1.978", "Y 2.083 0.687 1.95", "Y 2.082 0.687 -1.95", "Y 0.017 3 -3.874", "Y 0.017 3 3.874", "Si -4.303 -1.562 2.004", "Si -4.303 -1.562 -2.004", "Si 0.036 -0.06 -3.936", "Si 0.036 -0.06 3.936"]}, "notes_on_the_results": {"doubts": ["The search found moments, which the wind's runs have, but the path was relaxed without them."]}, "run_times": ["r²SCAN relaxation of the perfect crystal (4 atoms): 26 s on 8 vCPUs (AMD EPYC).", "r²SCAN relaxations and nudged elastic band in the DFT code (127 atoms): 8,478 s on 16 vCPUs (AMD EPYC).", "r²SCAN single points along a jump, with their models in local orbitals, in the DFT code (127 atoms): 32,514 s on 32 vCPUs (AMD EPYC 9755).", "PBEsol stresses of the perfect crystal, for its volume, in the DFT code (4 atoms): 21 s on 8 vCPUs (AMD EPYC).", "PBEsol single points along a jump, with their models in local orbitals, in the DFT code (127 atoms): 18,269 s on 32 vCPUs (Intel Xeon).", "RPBE stresses of the perfect crystal, for its volume, in the DFT code (4 atoms): 39 s on 8 vCPUs (AMD EPYC).", "RPBE single points along a jump, with their models in local orbitals, in the DFT code (127 atoms): 16,644 s on 32 vCPUs (Intel Xeon).", "r²SCAN residual resistivity in the DFT code, in which at least one calculation stopped for want of memory: 687 s on 16 vCPUs (Intel Xeon).", "r²SCAN residual resistivity in the DFT code (127 atoms): 39 s on one H100."]}